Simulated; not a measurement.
{"formula": "CaAl7", "space_group": "Fm-3m", "property": "relaxed structure and formation energy", "method": {"name": "r²SCAN", "program": "dft", "known_error": "On alloys and other crystals with few anions or none in our tests, it missed measured formation enthalpies by 0.05 eV per atom and volumes by 1.5% on average. Its competing phases and elements may have used any of our builds. Put on one zero, their energies agreed within 0.13 meV per atom in nine of ten, but about one magnetic run in fifty ended in another state."}, "notes": ["A learned potential took the relaxation's first steps, and DFT finished it. No distortion of lower symmetry was looked for, except any that an order of spins or orbitals brings, so the crystal may be unstable against one.", "The hull is built from a list of measured and predicted phases of these elements, in the same method. Most of those were relaxed by a learned potential and then loosely by DFT, which in a few left the potential's cell as it was.", "The states at the Fermi level are averaged over about 0.1 eV.", "A label such as Al1 counts that element's sites, in the structure's order.", "The formation energy is relative to fcc Ca and fcc Al.", "Our list of phases has no other structure of this formula, so none was compared."], "structure": {"cell": {"a": 8.301}, "sites": [["Ca", "4a", 0, 0, 0], ["Al", "4b", 0.5, 0.5, 0.5], ["Al", "24d", 0, 0.25, 0.25]], "relaxed_in": "r²SCAN", "before_relaxation": {"source": "a calculated one from the Alexandria database", "space_group": "Fm-3m", "cell": {"a": 8.382}, "sites": [["Ca", "4a", 0, 0, 0], ["Al", "4b", 0.5, 0.5, 0.5], ["Al", "24d", 0, 0.25, 0.25]]}}, "values": {"formation_energy_eV_per_atom": 0.011, "energy_above_hull_meV_per_atom": 147, "cohesive_energy_eV_per_atom": 3.39, "band_gap_eV": 0.0, "states_at_fermi_level_per_eV_per_atom": 0.34, "unenhanced_sommerfeld_coefficient_mJ_per_K2_per_mol_of_atoms": 0.79, "density_g_per_cm3": 2.66, "volume_Å3_per_atom": 17.88, "magnetic_order": "none", "dimensions_of_bonding": 3, "is_polar": false, "nearest_neighbours_Å": {"Al–Al": 2.93, "Ca–Al": 2.93}, "neighbours": {"Ca": "12 Al at 2.93 Å [cuboctahedron]", "Al1": "12 Al at 2.93 Å [cuboctahedron]", "Al2": "2 Ca at 2.93 Å and 10 Al at 2.93 Å [cuboctahedron]"}, "lowest_mixture_of_other_formulas": [{"formula": "Al", "share_of_atoms": 0.625}, {"formula": "CaAl2", "space_group": "Fd-3m", "share_of_atoms": 0.375, "formation_energy_eV_per_atom": -0.363, "structure_is_from": "the Materials Project"}], "energy_above_that_mixture_meV_per_atom": 147}, "notes_on_the_results": {"notes": ["No moments survive from a start with parallel spins. The first, coarse run had moments, which died in the relaxation."]}, "run_times": {"relaxation_and_ground_state": ["The learned potential PET-MAD, first guess at the structure, which DFT may not use (8 atoms): 18 s on 4 vCPUs (Intel Xeon).", "r²SCAN single point, 3 runs (8 atoms): from 6 s (4×4×4 k-mesh, spin-polarised) to 9 s (6×6×6 k-mesh, spin-polarised, light settings) on 4 vCPUs (Intel Xeon), summing to 21 s.", "r²SCAN relaxation, 2 runs (8 atoms): 5 s (7×7×7 k-mesh, spin-polarised, 4 steps) and 5 s (9×9×9 k-mesh, 5 steps) on 16 vCPUs (Intel Xeon).", "r²SCAN single point with band energies (8 atoms, 7×7×7 k-mesh, bands at 68 k-points): 6 s on 4 vCPUs (Intel Xeon).", "Together these used 5.7 vCPU-minutes."]}}